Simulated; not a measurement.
{"formula": "Mn3Ni4Ga", "space_group": "I4/mmm", "property": "relaxed structure and formation energy", "method": {"name": "r²SCAN", "program": "dft", "known_error": "On magnetic metals in our tests, it missed measured formation enthalpies by 0.08 eV per atom and volumes by 2% on average. Its competing phases and elements may have used any of our builds. Put on one zero, their energies agreed within 0.13 meV per atom in nine of ten, but about one magnetic run in fifty ended in another state."}, "notes": ["A learned potential took the relaxation's first steps, and DFT finished it. No distortion of lower symmetry was looked for, except any that an order of spins or orbitals brings, so the crystal may be unstable against one.", "The hull is built from a list of measured and predicted phases of these elements, in the same method. Most of those were relaxed by a learned potential and then loosely by DFT, which in a few left the potential's cell as it was.", "In our tests the cohesive energies of 22 transition metals missed by 0.4 eV per atom on average, and a compound carries its elements' errors in proportion.", "The states at the Fermi level are averaged over about 0.1 eV.", "A label such as Mn1 counts that element's sites, in the structure's order.", "The formation energy is relative to antiferromagnetic δ-Mn (lower in r²SCAN than its usual form), ferromagnetic fcc Ni and α-Ga.", "Our list of phases has no other structure of this formula, so none was compared.", "r²SCAN can give a metal moments that are too large, or that the real one lacks, and can choose the wrong order.", "r²SCAN's large moments on Mn made several metals' volumes over 5% too large in our tests."], "values": {"formation_energy_eV_per_atom": -0.324, "energy_above_hull_meV_per_atom": 17, "cohesive_energy_eV_per_atom": 4.22, "band_gap_eV": 0.0, "states_at_fermi_level_per_eV_per_atom": 0.38, "unenhanced_sommerfeld_coefficient_mJ_per_K2_per_mol_of_atoms": 0.9, "density_g_per_cm3": 7.97, "volume_Å3_per_atom": 12.22, "magnetic_order": "ferromagnetic", "kind_of_order_is_decided_in_this_method": true, "net_moment_μB_per_formula_unit": 14.18, "dimensions_of_bonding": 3, "is_polar": false, "nearest_neighbours_Å": {"Mn–Ni": 2.51, "Ni–Ga": 2.51}, "neighbours": {"Mn1": "8 Ni at 2.51 Å and 4 Ga at 2.82 Å", "Mn2": "8 Ni (4 at 2.51 and 4 at 2.53 Å) and 4 Mn at 2.82 Å", "Ni": "6 Mn (4 at 2.51 and 2 at 2.53 Å), 2 Ga at 2.51 Å and 4 Ni at 2.82 Å", "Ga": "8 Ni at 2.51 Å and 4 Mn at 2.82 Å"}, "shortest_distances_of_other_pairs_Å": {"Ga–Ga": 3.99}, "lowest_mixture_of_other_formulas": [{"formula": "MnNi", "space_group": "Pm-3m", "share_of_atoms": 0.5, "formation_energy_eV_per_atom": -0.292, "structure_is_from": "the Materials Project"}, {"formula": "Ni2MnGa", "space_group": "I4/mmm", "share_of_atoms": 0.5, "formation_energy_eV_per_atom": -0.391, "structure_is_from": "the Materials Project"}], "energy_above_that_mixture_meV_per_atom": 17}, "structure": {"cell": {"a": 3.991, "c": 12.273}, "sites": [["Mn", "2a", 0, 0, 0], ["Mn", "4e", 0, 0, 0.2511], ["Ni", "8g", 0, 0.5, 0.1246], ["Ga", "2b", 0, 0, 0.5]], "relaxed_in": "r²SCAN", "before_relaxation": {"source": "a calculated one from the Alexandria database", "space_group": "I4/mmm", "cell": {"a": 3.84, "c": 13.29}, "sites": [["Mn", "2a", 0, 0, 0], ["Mn", "4e", 0, 0, 0.2513], ["Ni", "8g", 0, 0.5, 0.1238], ["Ga", "2b", 0, 0, 0.5]]}}, "run_times": {"relaxation_and_ground_state": ["The learned potential PET-OMat, first guess at the structure, which DFT may not use (8 atoms): 7 s on 4 vCPUs (AMD EPYC).", "r²SCAN single point, 17 runs (spin-polarised): from 8 s (8 atoms, 100 k-points) to 29 s (16 atoms, 196 k-points, light settings) on 4 vCPUs (AMD EPYC), summing to 4.2 min.", "r²SCAN single point, 7 runs (16 atoms, spin-polarised): from 9 s (200 k-points, light settings) to 18 s (486 k-points) on 16 vCPUs (AMD EPYC), summing to 94 s.", "r²SCAN relaxation, 11 runs (spin-polarised): from 13 s (8 atoms, 400 k-points, 7 steps) to 46 s (16 atoms, 486 k-points, 5 steps) on 16 vCPUs (AMD EPYC), summing to 4.5 min.", "r²SCAN single point with band energies (8 atoms, 864 k-points, bands at 210 k-points, spin-polarised): 12 s on 16 vCPUs (AMD EPYC).", "Together these used 2.0 vCPU-hours."]}}